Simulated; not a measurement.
{"formula": "BaLaAuSeS2", "space_group": "Cmcm", "property": "point defect", "of": {"defect": "Cr on La's site"}, "method": {"name": "r²SCAN+rVV10 supercell at one k-point, searched from several starting structures in PBEsol, corrected for its size, and set against HSE06's band edges", "program": "VASP 6.6.1, with our DFT code for the band edges and the permittivity, and pydefect 0.10.1 for the correction", "known_error": "Twenty-nine levels of Ti to Cu, nearly all in tetrahedral semiconductors, were 0.2 eV from measured ones on average, but both in gaps of over 3.5 eV were 0.8 too high; formation energies were 0.5 eV off for Schottky and Frenkel pairs, nearly all in halides, and a like calculation of neutral oxygen vacancies was 0.8 eV off."}, "notes": ["Charges from +3 to −3 were calculated, in a supercell of 60 atoms whose images lie 10.9 Å apart. There, at one mean-value k-point, away from Γ, VASP relaxed 48 defect structures with PBEsol, and then, with r²SCAN+rVV10, the best at each charge that the defect held. A relaxation stops, often at its first step in the second functional, once it is predicted to gain under 4 meV more in the first or 8 meV in the second, and that gain is counted. One that runs out of steps may have up to 50 meV left. The size correction (after Kumagai and Oba) uses a static permittivity of 12.2 to 19.1 by axis.", "Only the nearest neighbours are listed, so longer bonds may be left out.", "The remaining notes are on the crystal's structure and ground state.", "The gap in r²SCAN+rVV10 is typically 20 to 30% too narrow, by our tests."], "caution": "Some of these results are doubtful; see the notes after them.", "values": {"stable_charges": null, "transition_levels": null, "formation_energy_with_fermi_level_at_valence_band_top_eV": null, "formation_energy_with_fermi_level_in_mid_gap_eV": null}, "structure": {"cell": {"a": 4.231, "b": 13.939, "c": 10.941}, "sites": [["Ba", "4c", 0, 0.2414, 0.25], ["La", "4a", 0, 0, 0], ["Au", "4c", 0, 0.5334, 0.25], ["Se", "4c", 0, 0.9139, 0.25], ["S", "8f", 0, 0.3636, 0.5637]], "relaxed_in": "r²SCAN+rVV10", "starting_structure": "a calculated one from the Open Quantum Materials Database"}, "ground_state": {"method": "r²SCAN+rVV10", "program": "our DFT code", "energy_above_hull_meV_per_atom": 44, "magnetic_order": "none"}, "notes_on_the_results": {"notes": ["The band edges are HSE06's, by our DFT code, 2.4 eV apart. Aligned by the mean electrostatic potential, HSE06's valence-band top lies 0.32 eV below r²SCAN+rVV10's, and its conduction-band bottom 0.15 eV above r²SCAN+rVV10's, whose gap is 1.95 eV with the supercell's settings. These values leave out spin–orbit coupling, which narrows the ground state's gap by 0.02 eV. Unless it is said below, a deep level stays put while those edges move, so its depth changes by that edge's shift.", "The defect's levels aren't settled, since at a charge of +3 and +1 a run didn't finish or didn't settle.", "The study goes on without counting those runs of the defect, so none of the numbers below is settled. As the Fermi level rises through the gap, the defect's charge goes from 0 to −1, then −2. (0/−1) lies 1.55 eV above the valence-band top and 0.88 eV below the conduction-band bottom. (−1/−2) lies 2.23 eV above the valence-band top and 0.20 eV below the conduction-band bottom.", "At a charge of 0, with three unpaired electrons and 92% of the atoms' spin on one Cr, it has 4 S at 2.53 Å, 2 Se at 2.70 Å and 4 Au at 3.61 Å, where La had 4 S at 2.93 Å, 2 Se at 2.99 Å and 4 Au at 3.49 Å. At a charge of −1, with four unpaired electrons and 95% of the atoms' spin on one Cr, it has 3 S at 2.54 to 2.75 Å, 2 Se at 2.72 Å and 3 Au at 3.46 to 3.65 Å, where La had 4 S at 2.93 Å, 2 Se at 2.99 Å and 4 Au at 3.49 Å (of which 1 Au is now 3.78 Å away and 1 S is now 3.46 Å away), and lies 0.3 Å off the site. At a charge of −2, with five unpaired electrons and 94% of the atoms' spin on one Cr, it has 2 S at 2.49 Å, 2 Se at 2.85 Å and 2 Au at 3.01 to 3.10 Å, where La had 4 S at 2.93 Å, 2 Se at 2.99 Å and 4 Au at 3.49 Å (of which 2 Au are now 4.19 to 4.29 Å away and 2 S are now 3.86 to 4.06 Å away), and lies 1.0 Å off the site.", "Formation energy, not settled: 1.46 eV with the Fermi level in mid-gap (1.46 eV at the valence-band top and 0.38 eV at the conduction-band bottom), under the conditions of growth that favour the defect most, with chemical potentials, counted from the elements at 0 K, of −2.23 eV for Cr and −5.80 eV for La, in equilibrium with elemental Au, solid BaSe from the Materials Project, solid LaS₂ from the Materials Project, solid BaAu₂S₂, solid LaCrS₃ from the Materials Project and solid LaSeS from the Materials Project. These energies put the crystal 44 meV per atom above its competing phases of other formulas, so it is taken as level with them, which narrows the chemical potentials' range or fixes them.", "At a charge of −1 the defect can capture a hole from the valence-band top, which frees 1.55 eV. Its luminescence isn't settled, since its levels aren't, so these numbers are only for information. The atoms then move, by 6.9 amu^½ Å in mass-weighted distance, and give 0.83 eV to phonons, so the emission peaks at 0.72 eV. Of that relaxation, 0.15 eV is the correction for the cell's size, mostly for the ions' polarisation beyond it. The motion and its forces are only those within the cell. By the forces that set off that motion, the phonons' mean energy is 16 meV, and so the Huang–Rhys factor is 52. That makes the band 0.27 eV wide at half its height in the cold, and 0.50 eV at 300 K. The two states' parabolas cross 0.16 eV up, which is the classical barrier to capture without light. Any error in HSE06's gap passes into these energies.", "At a charge of +3, +1, 0, −1, −2 and −3 at least one starting structure didn't settle, or rearranged the whole cell, and is left out. Where Cr has a partly filled d or f shell, its levels are less sure, since r²SCAN misplaces such a shell. Much of the conduction-band bottom lies on La, whose 4f levels r²SCAN+rVV10 misplaces, so the defect's levels are less sure than usual. At a charge of +1 the defect misses being stable only because an empty level with a wide orbital is taken to move with the valence-band top. If that level is really the defect's own, the defect may turn positive in the gap after all. That near the conduction-band bottom, and at so high a charge, (−1/−2) may not lie in the gap at all, given the error of the correction for the cell's size."]}, "run_times": {"this_property": ["Our DFT code, r²SCAN single point, 2 runs (12 atoms): 14 s (48 k-points) and 22 s (144 k-points) on 4 vCPUs (AMD EPYC).", "Our DFT code, r²SCAN single point with band energies (12 atoms, 48 k-points, bands at 52 k-points): 9 s on 16 vCPUs (AMD EPYC).", "Our DFT code, r²SCAN single point with band energies, 2 runs (12 atoms, 48 k-points, bands at 8 k-points): 10 to 19 s each on 4 vCPUs (AMD EPYC).", "Our DFT code, HSE06 single point with band energies (12 atoms, 48 k-points, bands at 2 k-points): 3.4 min on 16 vCPUs (AMD EPYC).", "Our DFT code, r²SCAN single point with band energies (12 atoms, 81 k-points, bands at 4 k-points): 12 s on 4 vCPUs (AMD EPYC).", "Our DFT code, r²SCAN DFPT Γ-point phonons, permittivity and Born charges with their ground state (12 atoms, 81 k-points, further k-points of its own for the field's response): 57 s on 16 vCPUs (AMD EPYC).", "pydefect, finite-size charge corrections, 41 runs: 2 to 4 s each on 4 vCPUs, summing to 1.7 min.", "Its runs, timed or not, include those on the perfect crystal, and any on an element, but not those behind its hull of competing phases."]}}